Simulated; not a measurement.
{"formula": "SrScPt2Zn2", "space_group": "P-3m1", "property": "plasma frequency and Fermi velocity", "method": {"name": "r²SCAN", "program": "The DFT code and BoltzTraP2 26.3.1", "known_error": "In our tests on 28 metals, its plasma frequencies missed the measured ones by 13% in the median and were mostly too high, most of all in the magnets Fe and FeSn, at 1.7 and 2.6 times the measured."}, "notes": ["BoltzTraP2 interpolated the bands from 1412 irreducible k-points. The sums over the Fermi surface are at 300 K, without spin–orbit coupling. The plasma frequency is Drude's, unscreened. All electrons are taken to have one mean free path λ, which isn't calculated. Correlations that make electrons heavier are left out."], "structure": {"cell": {"a": 4.384, "c": 7.398}, "sites": [["Sr", "1a", 0, 0, 0], ["Sc", "1b", 0, 0, 0.5], ["Pt", "2d", "1/3", "2/3", 0.3135], ["Zn", "2d", "1/3", "2/3", 0.6935]], "relaxed_in": "r²SCAN", "starting_structure": "a calculated one from the Alexandria database"}, "values": {"plasma_frequency_eV": 4.66, "rms_fermi_velocity_1e5_m_per_s": 4.79, "resistivity_times_mean_free_path_1e-16_ohm_m2": 12.6, "lowest_plasma_frequency_eV": 2.81, "highest_plasma_frequency_eV": 5.35, "resistivity_times_mean_free_path_along_best_axis_1e-16_ohm_m2": 10.0, "resistivity_times_mean_free_path_along_worst_axis_1e-16_ohm_m2": 25.9}, "ground_state": {"method": "r²SCAN", "program": "dft", "energy_above_hull_meV_per_atom": 30, "magnetic_order": "none"}, "notes_on_the_results": {"notes": ["The plasma frequency is 5.35 eV in the ab plane and 2.81 along c, with a root mean square of 4.66. On their own k-mesh, these sums have 0.74 states per eV and atom at the Fermi level.", "The resistivity times λ is 10.0 × 10⁻¹⁶ Ω m² in the ab plane and 25.9 along c, with a harmonic mean of 12.6."]}, "run_times": {"this_property": ["r²SCAN single point with band energies, 2 runs (6 atoms, 450 k-points): 11 s (bands at 82 k-points) and 18 s (bands at 211 k-points) on 4 vCPUs (AMD EPYC).", "r²SCAN single point with band energies, 5 runs (6 atoms, 450 k-points): from 10 s (bands at 320 k-points) to 20 s (bands at 1,412 k-points) on 16 vCPUs (AMD EPYC), summing to 65 s.", "BoltzTraP2, band interpolation and Boltzmann transport, 4 runs (6 atoms, 5 bands): from 9 s (82 irreducible k-points) to 24 s (1,412 irreducible k-points) on 4 vCPUs (AMD EPYC), summing to 54 s.", "Together these used 23 vCPU-minutes."]}}